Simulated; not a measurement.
{"material": "amorphous Hf₀.₉Al₀.₁O₁.₁₉N₀.₅₁ on Ga₂AsP", "family": "amorphous insulators on silicon, germanium and other cubic channels", "design": {"channel": "Ga2AsP", "host": "Hf", "guest": "Al", "share": 0.1, "nitrogen": 0.3}, "what": "one periodic stack of amorphous Hf₀.₉Al₀.₁O₁.₁₉N₀.₅₁ and Ga₂AsP(001), with two interfaces", "formula": "Al5Ga48Hf42As20N27O63P20", "method": "A stack is periodic, with two abrupt interfaces on Ga₂AsP(001), and has no native oxide, interlayer, hydrogen or fixed charge. Both of the channel's faces end in Ga. The insulator has just enough extra anions to take the electrons of the faces' cut bonds. The channel is an unstrained, ordered cell of eight atoms, and not a random alloy. The insulator was melted and quenched between the faces by the learned potential PET-MAD, with every mass set to 25 u, under restraints that keep the channel whole, its back bonds free of anions, the anions apart and the film unpolarised. Then r²SCAN relaxed it for up to about eight steps at one k-point, with the channel's inner planes held, and lined up the two sides by the potentials at their atoms. The insulator's edges are medians over 6 cells of the glass alone, which PET-MAD quenched and r²SCAN relaxed. They are from PBE0 with 1/ε∞ of exact exchange, in one snapshot of PET-MAD's zero-point and 300 K vibrations. The channel's edges are HSE06's at r²SCAN's lattice, with the valence edge raised as spin–orbit coupling raises r²SCAN's. The code is our DFT code, but for the channel's lattice and spin–orbit shift and the glass's ε∞, which are VASP's.", "check_against_measurements": {"summary": "This method failed its check, against internal photoemission from one group on 12 channels and photoemission from seven groups on silicon. Between channels, a change in the insulator's conduction edge over the channel's valence edge was 0.68 eV off (root mean square), where 0.5 was allowed and predicting no change gives 0.70. A change of insulator was 0.69 eV off for electrons, against 0.64, and 0.87 for holes, against 0.92. Without silica, both were about twice as far off as predicting no change. Against internal photoemission, the conduction edges of insulators other than silica lay 0.5 eV too low on silicon, on average, and 0.5 eV too high on germanium. Barriers for holes were 0.7 eV too high on average, and Al₂O₃'s and HfO₂'s on silicon 0.9 to 2.3 eV too high. Nine of the alloy channels weren't compared, SiGe among them. The channel's gap, which the barrier for electrons subtracts, is unchecked, as are the density, the permittivity and the bonds.", "properties": {}}, "caveats": ["The potential feels no long-range field, and it sets where the ions near the interface end up, and so the interface's dipole. Melting eight pairs again in r²SCAN moved their mean barriers by up to 0.7 eV, and the standard errors leave that out.", "A stack has a gap if r²SCAN gives it over 0.3 eV at its one k-point. The others are averaged in, and the mean is unsound if they are the majority.", "By our own rule, a cell is partly crystallised if its cations' strongest Bragg peak is over half a perfect crystal's. Glassy ones have 0.15 to 0.4 of it, and some lie between.", "The hybrid's gaps of these glasses can miss those of real films by about 2 eV either way. Silica's is 9.9 eV against a measured 8.9 (Afanas'ev and Stesmans, 2000)."], "this_stack": {"electron_barrier_ev": 0.899, "hole_barrier_ev": 1.668, "r2scan_gap_at_one_k_point_ev": 1.66}, "mean_of_all_stacks": {"electron_barrier_ev": 0.933, "hole_barrier_ev": 1.633, "percent_with_a_gap": 90.0}, "partly_crystallised": false, "strongest_bragg_peak_of_the_cations": 0.275, "mean_atom_of_the_channel_faces": {"bonds_to_insulator_anions": 1.875, "bonds_to_insulator_cations": 0.188, "bonds_along_the_face": 0.0, "share_with_under_four_bonds": 0.188}, "largest_force_left_ev_angstrom": 0.098, "quench_ps": 13.8, "structure_from_learned_potential": {"lattice_angstrom": [[11.115, 0.0, 0.0], [0.0, 11.115, 0.0], [0.0, 0.0, 30.384]], "sites_fractional": [["Ga", 0.0417, 0.0155, 0.4657], ["Ga", 0.2326, 0.2479, 0.465], ["Ga", 0.9997, 0.5034, 0.4473], ["Ga", 0.2062, 0.7066, 0.4544], ["Ga", 0.4605, 0.9774, 0.4585], ["Ga", 0.7891, 0.286, 0.4483], ["Ga", 0.5514, 0.5156, 0.4602], ["Ga", 0.7433, 0.7521, 0.4514], ["P", 0.1296, 0.3706, 0.4112], ["As", 0.3726, 0.1366, 0.4158], ["P", 0.1274, 0.8728, 0.4148], ["As", 0.3798, 0.6154, 0.4184], ["P", 0.6305, 0.3765, 0.4088], ["As", 0.8841, 0.1121, 0.4161], ["P", 0.6104, 0.8774, 0.4125], ["As", 0.8738, 0.6342, 0.4046], ["Ga", 0.0048, 0.2461, 0.3668], ["Ga", 0.2497, 0.0039, 0.3676], ["Ga", 0.0066, 0.7559, 0.3641], ["Ga", 0.2493, 0.4977, 0.3671], ["Ga", 0.5048, 0.2509, 0.3662], ["Ga", 0.7423, 0.9986, 0.3677], ["Ga", 0.4989, 0.7461, 0.3669], ["Ga", 0.7481, 0.5022, 0.3633], ["P", 0.125, 0.125, 0.3201], ["As", 0.375, 0.375, 0.3201], ["P", 0.125, 0.625, 0.3201], ["As", 0.375, 0.875, 0.3201], ["P", 0.625, 0.125, 0.3201], ["As", 0.875, 0.375, 0.3201], ["P", 0.625, 0.625, 0.3201], ["As", 0.875, 0.875, 0.3201], ["Ga", 0.0044, 0.0, 0.2744], ["Ga", 0.2456, 0.25, 0.2744], ["Ga", 0.0044, 0.5, 0.2744], ["Ga", 0.2456, 0.75, 0.2744], ["Ga", 0.5044, 0.0, 0.2744], ["Ga", 0.7456, 0.25, 0.2744], ["Ga", 0.5044, 0.5, 0.2744], ["Ga", 0.7456, 0.75, 0.2744], ["P", 0.125, 0.375, 0.2286], ["As", 0.375, 0.125, 0.2286], ["P", 0.125, 0.875, 0.2286], ["As", 0.375, 0.625, 0.2286], ["P", 0.625, 0.375, 0.2286], ["As", 0.875, 0.125, 0.2286], ["P", 0.625, 0.875, 0.2286], ["As", 0.875, 0.625, 0.2286], ["Ga", 0.0044, 0.25, 0.1829], ["Ga", 0.2456, 0.0, 0.1829], ["Ga", 0.0044, 0.75, 0.1829], ["Ga", 0.2456, 0.5, 0.1829], ["Ga", 0.5044, 0.25, 0.1829], ["Ga", 0.7456, 0.0, 0.1829], ["Ga", 0.5044, 0.75, 0.1829], ["Ga", 0.7456, 0.5, 0.1829], ["P", 0.125, 0.125, 0.1372], ["As", 0.375, 0.375, 0.1372], ["P", 0.125, 0.625, 0.1372], ["As", 0.375, 0.875, 0.1372], ["P", 0.625, 0.125, 0.1372], ["As", 0.875, 0.375, 0.1372], ["P", 0.625, 0.625, 0.1372], ["As", 0.875, 0.875, 0.1372], ["Ga", 0.0078, 0.9987, 0.091], ["Ga", 0.2502, 0.2476, 0.0914], ["Ga", 0.0042, 0.5039, 0.0926], ["Ga", 0.2458, 0.7505, 0.0889], ["Ga", 0.5037, 0.001, 0.0908], ["Ga", 0.7409, 0.2498, 0.0908], ["Ga", 0.5041, 0.4996, 0.0872], ["Ga", 0.7467, 0.7468, 0.0922], ["P", 0.1364, 0.3879, 0.05], ["As", 0.3747, 0.1201, 0.0423], ["P", 0.1206, 0.8717, 0.0405], ["As", 0.3735, 0.6319, 0.039], ["P", 0.6264, 0.3669, 0.0409], ["As", 0.8786, 0.129, 0.0466], ["P", 0.6294, 0.8775, 0.0447], ["As", 0.8673, 0.6165, 0.0472], ["Ga", 0.0068, 0.2742, 0.0095], ["Ga", 0.2454, 0.9959, 0.9958], ["Ga", 0.9634, 0.7589, 0.0008], ["Ga", 0.2485, 0.4927, 0.994], ["Ga", 0.4822, 0.2655, 0.9954], ["Ga", 0.7883, 0.9688, 0.0061], ["Ga", 0.5389, 0.7317, 0.9993], ["Ga", 0.7621, 0.4812, 0.9941], ["O", 0.592, 0.8657, 0.806], ["N", 0.2626, 0.0217, 0.9374], ["O", 0.8371, 0.2279, 0.6732], ["Hf", 0.4099, 0.0927, 0.9021], ["O", 0.0984, 0.9326, 0.7169], ["N", 0.2806, 0.8432, 0.6712], ["O", 0.1522, 0.3613, 0.6085], ["Hf", 0.9496, 0.7104, 0.529], ["N", 0.9757, 0.4611, 0.8702], ["Hf", 0.1837, 0.0257, 0.6673], ["O", 0.7508, 0.7782, 0.7434], ["Hf", 0.9356, 0.836, 0.9063], ["Al", 0.2228, 0.9585, 0.5373], ["O", 0.4273, 0.8432, 0.7436], ["O", 0.4532, 0.5142, 0.677], ["N", 0.8749, 0.4133, 0.4698], ["Al", 0.7409, 0.2039, 0.7992], ["N", 0.0609, 0.6298, 0.5829], ["O", 0.2959, 0.6171, 0.7439], ["Hf", 0.2365, 0.7899, 0.7346], ["N", 0.0985, 0.6133, 0.4897], ["Hf", 0.4508, 0.9126, 0.676], ["Hf", 0.1593, 0.5054, 0.5457], ["O", 0.8266, 0.5622, 0.7925], ["O", 0.3697, 0.1088, 0.763], ["O", 0.0539, 0.4803, 0.773], ["Hf", 0.7395, 0.0815, 0.6926], ["N", 0.5479, 0.562, 0.7677], ["Hf", 0.3321, 0.2518, 0.8096], ["Hf", 0.0165, 0.3397, 0.8168], ["N", 0.07, 0.7029, 0.7397], ["O", 0.5772, 0.0141, 0.7196], ["O", 0.7954, 0.9421, 0.6564], ["N", 0.554, 0.4584, 0.5175], ["O", 0.0908, 0.1736, 0.6726], ["O", 0.3418, 0.9151, 0.4971], ["Hf", 0.7033, 0.4374, 0.7623], ["Hf", 0.9233, 0.3268, 0.9216], ["Al", 0.3932, 0.4906, 0.7319], ["Hf", 0.9435, 0.8346, 0.7152], ["Hf", 0.58, 0.7364, 0.7466], ["O", 0.4477, 0.1195, 0.8365], ["O", 0.9993, 0.2256, 0.8678], ["N", 0.8466, 0.3877, 0.6067], ["O", 0.7297, 0.6579, 0.6287], ["Al", 0.5959, 0.5823, 0.6571], ["N", 0.3647, 0.0816, 0.6752], ["Hf", 0.5745, 0.832, 0.8787], ["Hf", 0.3009, 0.454, 0.6409], ["O", 0.8389, 0.9955, 0.7392], ["Hf", 0.5022, 0.5404, 0.8355], ["N", 0.0575, 0.2263, 0.9542], ["N", 0.2162, 0.5091, 0.9322], ["O", 0.6472, 0.6442, 0.4812], ["N", 0.2787, 0.8176, 0.5709], ["O", 0.3588, 0.3712, 0.9803], ["Hf", 0.4355, 0.1339, 0.6157], ["Hf", 0.9931, 0.2948, 0.6404], ["Al", 0.6113, 0.5914, 0.9271], ["O", 0.3748, 0.4151, 0.8405], ["N", 0.8365, 0.574, 0.5466], ["O", 0.5341, 0.213, 0.5617], ["O", 0.7691, 0.8757, 0.8686], ["Hf", 0.6498, 0.5887, 0.5509], ["N", 0.1456, 0.1188, 0.4965], ["Hf", 0.7673, 0.0705, 0.8854], ["N", 0.8624, 0.8683, 0.9678], ["Hf", 0.6416, 0.3194, 0.9007], ["N", 0.2759, 0.0807, 0.5801], ["O", 0.3243, 0.5192, 0.5763], ["O", 0.0543, 0.9225, 0.531], ["Hf", 0.9502, 0.9799, 0.5822], ["O", 0.9078, 0.3965, 0.9845], ["Hf", 0.164, 0.2148, 0.5562], ["O", 0.9988, 0.1583, 0.5867], ["O", 0.5982, 0.478, 0.609], ["Hf", 0.4306, 0.374, 0.5525], ["Hf", 0.3439, 0.3772, 0.912], ["Hf", 0.2619, 0.7855, 0.8544], ["O", 0.1631, 0.258, 0.7959], ["O", 0.041, 0.3714, 0.5362], ["O", 0.659, 0.4336, 0.8351], ["O", 0.7676, 0.012, 0.5742], ["O", 0.4044, 0.9133, 0.8654], ["O", 0.4188, 0.6929, 0.8518], ["Hf", 0.8651, 0.3868, 0.5351], ["Hf", 0.4261, 0.9684, 0.7974], ["O", 0.418, 0.3397, 0.7545], ["Hf", 0.7018, 0.8375, 0.6096], ["O", 0.1554, 0.6423, 0.8367], ["O", 0.8589, 0.8136, 0.4877], ["O", 0.2583, 0.878, 0.7981], ["O", 0.3895, 0.3123, 0.6162], ["Hf", 0.1174, 0.5354, 0.7127], ["N", 0.2782, 0.334, 0.5182], ["N", 0.5261, 0.9553, 0.6137], ["O", 0.9921, 0.6774, 0.9478], ["O", 0.6478, 0.6533, 0.8705], ["O", 0.5985, 0.0005, 0.9035], ["O", 0.9925, 0.4664, 0.6703], ["O", 0.9527, 0.7201, 0.6643], ["N", 0.7469, 0.4733, 0.923], ["O", 0.5611, 0.7367, 0.6802], ["O", 0.8086, 0.0694, 0.8185], ["Hf", 0.6601, 0.1104, 0.5381], ["O", 0.6938, 0.4787, 0.6941], ["O", 0.5379, 0.7472, 0.9363], ["O", 0.1247, 0.801, 0.8961], ["N", 0.5921, 0.2007, 0.6593], ["O", 0.7623, 0.2339, 0.5111], ["O", 0.918, 0.6884, 0.8635], ["O", 0.6663, 0.2029, 0.8511], ["O", 0.2518, 0.4154, 0.7034], ["Hf", 0.7849, 0.9023, 0.7949], ["O", 0.5561, 0.9917, 0.5099], ["Hf", 0.4935, 0.1909, 0.7193], ["Hf", 0.9071, 0.5854, 0.6215], ["Hf", 0.9983, 0.6453, 0.7987], ["Hf", 0.8031, 0.5424, 0.8614], ["O", 0.8499, 0.3192, 0.7927], ["N", 0.779, 0.216, 0.9261], ["Hf", 0.1181, 0.1254, 0.9074], ["Hf", 0.084, 0.5969, 0.9001], ["O", 0.0742, 0.9231, 0.6252], ["O", 0.2047, 0.6072, 0.6563], ["Hf", 0.1725, 0.7591, 0.6192], ["O", 0.9406, 0.8234, 0.7908], ["O", 0.6356, 0.5993, 0.9847], ["N", 0.2735, 0.2215, 0.8824], ["O", 0.8717, 0.8082, 0.5815], ["N", 0.5847, 0.7546, 0.5642], ["Hf", 0.7027, 0.346, 0.6469], ["N", 0.4963, 0.2385, 0.9325], ["Hf", 0.4521, 0.8718, 0.5572], ["O", 0.9614, 0.0099, 0.8959], ["N", 0.6553, 0.2506, 0.7512], ["O", 0.5059, 0.4826, 0.9054]]}, "structure_after_r2scan": {"lattice_angstrom": [[11.115, 0.0, 0.0], [0.0, 11.115, 0.0], [0.0, 0.0, 30.384]], "sites_fractional": [["Ga", 0.043, 0.0171, 0.4652], ["Ga", 0.2303, 0.2536, 0.4647], ["Ga", 0.9979, 0.5046, 0.4484], ["Ga", 0.2047, 0.707, 0.4554], ["Ga", 0.459, 0.9777, 0.4596], ["Ga", 0.7875, 0.2855, 0.4486], ["Ga", 0.5526, 0.5154, 0.4614], ["Ga", 0.7414, 0.7539, 0.4529], ["P", 0.1281, 0.3737, 0.4109], ["As", 0.3718, 0.138, 0.4167], ["P", 0.1273, 0.8728, 0.4149], ["As", 0.3793, 0.6156, 0.4191], ["P", 0.6297, 0.3768, 0.4091], ["As", 0.8838, 0.1125, 0.4162], ["P", 0.609, 0.8784, 0.413], ["As", 0.8721, 0.6362, 0.4054], ["Ga", 0.0048, 0.2463, 0.367], ["Ga", 0.25, 0.0036, 0.3682], ["Ga", 0.0065, 0.756, 0.3645], ["Ga", 0.2494, 0.499, 0.3671], ["Ga", 0.5045, 0.2503, 0.3665], ["Ga", 0.7422, 0.999, 0.368], ["Ga", 0.4988, 0.7458, 0.3674], ["Ga", 0.7478, 0.5023, 0.3639], ["P", 0.125, 0.125, 0.3201], ["As", 0.375, 0.375, 0.3201], ["P", 0.125, 0.625, 0.3201], ["As", 0.375, 0.875, 0.3201], ["P", 0.625, 0.125, 0.3201], ["As", 0.875, 0.375, 0.3201], ["P", 0.625, 0.625, 0.3201], ["As", 0.875, 0.875, 0.3201], ["Ga", 0.0044, 0.0, 0.2744], ["Ga", 0.2456, 0.25, 0.2744], ["Ga", 0.0044, 0.5, 0.2744], ["Ga", 0.2456, 0.75, 0.2744], ["Ga", 0.5044, 0.0, 0.2744], ["Ga", 0.7456, 0.25, 0.2744], ["Ga", 0.5044, 0.5, 0.2744], ["Ga", 0.7456, 0.75, 0.2744], ["P", 0.125, 0.375, 0.2286], ["As", 0.375, 0.125, 0.2286], ["P", 0.125, 0.875, 0.2286], ["As", 0.375, 0.625, 0.2286], ["P", 0.625, 0.375, 0.2286], ["As", 0.875, 0.125, 0.2286], ["P", 0.625, 0.875, 0.2286], ["As", 0.875, 0.625, 0.2286], ["Ga", 0.0044, 0.25, 0.1829], ["Ga", 0.2456, 0.0, 0.1829], ["Ga", 0.0044, 0.75, 0.1829], ["Ga", 0.2456, 0.5, 0.1829], ["Ga", 0.5044, 0.25, 0.1829], ["Ga", 0.7456, 0.0, 0.1829], ["Ga", 0.5044, 0.75, 0.1829], ["Ga", 0.7456, 0.5, 0.1829], ["P", 0.125, 0.125, 0.1372], ["As", 0.375, 0.375, 0.1372], ["P", 0.125, 0.625, 0.1372], ["As", 0.375, 0.875, 0.1372], ["P", 0.625, 0.125, 0.1372], ["As", 0.875, 0.375, 0.1372], ["P", 0.625, 0.625, 0.1372], ["As", 0.875, 0.875, 0.1372], ["Ga", 0.0073, 0.9986, 0.0913], ["Ga", 0.2494, 0.2477, 0.0917], ["Ga", 0.0031, 0.5045, 0.093], ["Ga", 0.2449, 0.7506, 0.0893], ["Ga", 0.5028, 0.0016, 0.0912], ["Ga", 0.7403, 0.2496, 0.091], ["Ga", 0.504, 0.4997, 0.0873], ["Ga", 0.7459, 0.7469, 0.0922], ["P", 0.1349, 0.3878, 0.0509], ["As", 0.3723, 0.1188, 0.0426], ["P", 0.118, 0.8702, 0.041], ["As", 0.3714, 0.6306, 0.0397], ["P", 0.6244, 0.3662, 0.0411], ["As", 0.8772, 0.1279, 0.0472], ["P", 0.6268, 0.8772, 0.0452], ["As", 0.865, 0.6147, 0.0472], ["Ga", 0.0053, 0.2731, 0.0107], ["Ga", 0.2417, 0.9944, 0.9961], ["Ga", 0.9619, 0.758, 0.0016], ["Ga", 0.2461, 0.491, 0.9947], ["Ga", 0.4777, 0.265, 0.9959], ["Ga", 0.785, 0.968, 0.0068], ["Ga", 0.5358, 0.7309, 0.0], ["Ga", 0.7595, 0.4798, 0.9936], ["O", 0.5873, 0.8609, 0.8071], ["N", 0.2579, 0.0173, 0.9374], ["O", 0.832, 0.226, 0.6737], ["Hf", 0.4057, 0.0892, 0.9024], ["O", 0.0927, 0.9295, 0.7178], ["N", 0.2772, 0.8398, 0.673], ["O", 0.1478, 0.3625, 0.6086], ["Hf", 0.9475, 0.7077, 0.5297], ["N", 0.9703, 0.4581, 0.8712], ["Hf", 0.1791, 0.0237, 0.669], ["O", 0.7466, 0.7738, 0.7451], ["Hf", 0.9312, 0.8331, 0.9075], ["Al", 0.2247, 0.9528, 0.5396], ["O", 0.4222, 0.8383, 0.7443], ["O", 0.4498, 0.5126, 0.678], ["N", 0.8733, 0.4125, 0.4701], ["Al", 0.7346, 0.2002, 0.8009], ["N", 0.0588, 0.6302, 0.5838], ["O", 0.2885, 0.6128, 0.7446], ["Hf", 0.2299, 0.7865, 0.7361], ["N", 0.0975, 0.6128, 0.4905], ["Hf", 0.4474, 0.9092, 0.677], ["Hf", 0.1589, 0.5046, 0.547], ["O", 0.8212, 0.5576, 0.7936], ["O", 0.3598, 0.1052, 0.7635], ["O", 0.0479, 0.4769, 0.774], ["Hf", 0.7331, 0.0818, 0.6953], ["N", 0.5415, 0.5585, 0.7689], ["Hf", 0.3254, 0.2477, 0.8106], ["Hf", 0.0097, 0.3363, 0.8179], ["N", 0.0631, 0.6991, 0.7404], ["O", 0.5693, 0.0129, 0.7231], ["O", 0.7848, 0.9396, 0.6596], ["N", 0.5557, 0.4559, 0.5185], ["O", 0.0854, 0.1702, 0.6726], ["O", 0.3403, 0.9149, 0.4979], ["Hf", 0.6973, 0.4329, 0.7638], ["Hf", 0.92, 0.3238, 0.923], ["Al", 0.3898, 0.4889, 0.7329], ["Hf", 0.9372, 0.8317, 0.717], ["Hf", 0.5756, 0.7333, 0.748], ["O", 0.4429, 0.1159, 0.8366], ["O", 0.9938, 0.2225, 0.8693], ["N", 0.8428, 0.3834, 0.6066], ["O", 0.7266, 0.6541, 0.6283], ["Al", 0.5935, 0.5794, 0.6583], ["N", 0.3615, 0.0768, 0.6755], ["Hf", 0.5711, 0.8308, 0.8799], ["Hf", 0.2975, 0.4523, 0.642], ["O", 0.8328, 0.992, 0.7412], ["Hf", 0.4963, 0.5369, 0.8371], ["N", 0.055, 0.2224, 0.9554], ["N", 0.2108, 0.5047, 0.9328], ["O", 0.6454, 0.6449, 0.4821], ["N", 0.2803, 0.8137, 0.5719], ["O", 0.3547, 0.3701, 0.9814], ["Hf", 0.4312, 0.1325, 0.6162], ["Hf", 0.9884, 0.2931, 0.6403], ["Al", 0.6055, 0.5898, 0.9282], ["O", 0.3714, 0.4094, 0.8422], ["N", 0.8356, 0.5716, 0.5475], ["O", 0.5342, 0.2127, 0.5634], ["O", 0.7642, 0.8733, 0.8704], ["Hf", 0.6494, 0.588, 0.5528], ["N", 0.1394, 0.1284, 0.4945], ["Hf", 0.7639, 0.0688, 0.8868], ["N", 0.8599, 0.8665, 0.969], ["Hf", 0.6364, 0.3176, 0.9022], ["N", 0.2734, 0.0796, 0.5794], ["O", 0.3243, 0.5192, 0.5778], ["O", 0.0582, 0.9256, 0.5303], ["Hf", 0.9524, 0.9795, 0.5811], ["O", 0.9065, 0.3941, 0.9856], ["Hf", 0.162, 0.2146, 0.5549], ["O", 0.997, 0.1588, 0.5858], ["O", 0.5938, 0.476, 0.6098], ["Hf", 0.4306, 0.3747, 0.554], ["Hf", 0.3386, 0.373, 0.9127], ["Hf", 0.2576, 0.7848, 0.8561], ["O", 0.1567, 0.2554, 0.7971], ["O", 0.0393, 0.3736, 0.5358], ["O", 0.6532, 0.4306, 0.8364], ["O", 0.7695, 0.0116, 0.5753], ["O", 0.4009, 0.9108, 0.8659], ["O", 0.4105, 0.6879, 0.853], ["Hf", 0.863, 0.3835, 0.5354], ["Hf", 0.4217, 0.9655, 0.7974], ["O", 0.4134, 0.3377, 0.7557], ["Hf", 0.7036, 0.8365, 0.6109], ["O", 0.1497, 0.6417, 0.8378], ["O", 0.8591, 0.8141, 0.4887], ["O", 0.2543, 0.8742, 0.7992], ["O", 0.3844, 0.3093, 0.6172], ["Hf", 0.1139, 0.5311, 0.714], ["N", 0.2788, 0.337, 0.5186], ["N", 0.5242, 0.9534, 0.6142], ["O", 0.9893, 0.6746, 0.9489], ["O", 0.6419, 0.651, 0.8717], ["O", 0.5941, 0.9991, 0.905], ["O", 0.9888, 0.4642, 0.6708], ["O", 0.9451, 0.7198, 0.6654], ["N", 0.7422, 0.4721, 0.9243], ["O", 0.5602, 0.7332, 0.6813], ["O", 0.8018, 0.0659, 0.8199], ["Hf", 0.6598, 0.1092, 0.54], ["O", 0.6896, 0.475, 0.6954], ["O", 0.5317, 0.7463, 0.9371], ["O", 0.1189, 0.7999, 0.8971], ["N", 0.5877, 0.1974, 0.6608], ["O", 0.7591, 0.2305, 0.511], ["O", 0.912, 0.6852, 0.8649], ["O", 0.662, 0.2014, 0.853], ["O", 0.2481, 0.4118, 0.7041], ["Hf", 0.7806, 0.8986, 0.7965], ["O", 0.5564, 0.9923, 0.5106], ["Hf", 0.4858, 0.1883, 0.7206], ["Hf", 0.9062, 0.5842, 0.6228], ["Hf", 0.9938, 0.6415, 0.7999], ["Hf", 0.7974, 0.5408, 0.8623], ["O", 0.8436, 0.3155, 0.7943], ["N", 0.7736, 0.2146, 0.9276], ["Hf", 0.113, 0.1217, 0.9082], ["Hf", 0.0797, 0.5943, 0.901], ["O", 0.0749, 0.9223, 0.6246], ["O", 0.1998, 0.6045, 0.6574], ["Hf", 0.1729, 0.7575, 0.6201], ["O", 0.9357, 0.8194, 0.7923], ["O", 0.6317, 0.5993, 0.9855], ["N", 0.2694, 0.2168, 0.8825], ["O", 0.873, 0.8085, 0.5821], ["N", 0.5871, 0.7553, 0.5647], ["Hf", 0.6983, 0.3428, 0.6476], ["N", 0.4896, 0.2363, 0.9328], ["Hf", 0.4537, 0.8703, 0.5576], ["O", 0.9552, 0.0073, 0.8972], ["N", 0.6511, 0.2451, 0.7521], ["O", 0.5001, 0.4808, 0.9071]]}, "definitions": "The barrier for holes is the channel's valence edge less the insulator's, and that for electrons is the insulator's conduction edge less the channel's. By our own rule, the glass's valence edge passes over one filled level for every 20 anions, which in oxides usually puts it 0.2 to 0.7 eV under the highest, and with nitrogen can put it further. Its conduction edge passes over up to as many empty levels that are spread over fewer than ten atoms.", "run_times": ["r²SCAN and HSE06 on the channel's crystal in our DFT code (8 atoms): 49 s on 16 vCPUs (AMD EPYC).", "melt, quench and vibrations of the glass with PET-MAD, 6 runs (105 atoms): 884 to 3,028 s each on 4 vCPUs (AMD EPYC, Intel Xeon).", "r²SCAN relaxation of the glass in our DFT code, 6 runs (105 atoms): 165 to 512 s each on 16 vCPUs (AMD EPYC, Intel Xeon).", "levels of the glass in our DFT code, once with HSE06 and twice with dielectric-dependent PBE0, 6 runs (105 atoms): 536 to 952 s each on 16 vCPUs (AMD EPYC, Intel Xeon).", "melt and quench of the insulator on the channel with PET-MAD, 10 runs (225 atoms): 1,006 to 1,425 s each on 16 vCPUs (AMD EPYC, Intel Xeon).", "r²SCAN relaxation of the stack in our DFT code, 10 runs (225 atoms): 273 to 801 s each on 16 vCPUs (AMD EPYC, Intel Xeon)."]}